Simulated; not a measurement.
{"formula": "K2TaCl6", "space_group": "Fm-3m", "property": "band gap", "method": {"name": "HSE06, without phonons or spin–orbit coupling", "program": "dft", "known_error": "In our one test on a magnet of a 4d or 5d metal HSE06's gap was about 2 eV wider than the measured one, and in 44 magnetic insulators of 3d metals it missed by 0.7 eV on average."}, "notes": ["The least direct gap is taken within one spin.", "HSE06's band edges were sought on its k-mesh, at points where the ground state's bands lie at or near their edges, and where its own levels pointed to a narrower gap. So a place that symmetry doesn't fix is usually taken from those bands, and is only rough.", "HSE06 with spin–orbit coupling isn't set up here for magnets.", "Spin–orbit coupling, which is left out, may change this gap.", "An atomic sphere holds only a third to three quarters of a 4d or 5d ion's spin.", "Coordinates of k are in the reciprocal axes of the conventional cell.", "The remaining notes are on the crystal's structure and ground state.", "A real form can lie above another if it is made at high pressure or temperature. DFT can also misrank two forms, as r²SCAN puts rutile above anatase, and hcp Co above bcc.", "The magnetic orders were compared without spin–orbit coupling, which is strong on Ta, and can change which is lowest.", "r²SCAN+rVV10 can choose the wrong magnetic order, or give one to a crystal that really has none."], "caution": "The crystal's structure or ground state is in some doubt; see the notes after the results.", "values": {"band_gap_eV": 1.17, "gap_type": "indirect", "valence_top_at": "near k = (0.94, 0.5, 0.05)", "conduction_bottom_at": "Γ", "least_direct_gap_eV": 1.46, "least_direct_gap_at": "near k = (0.63, 0.27, 0.27)", "band_gap_with_spin_orbit_eV": null, "sizes_of_the_largest_moments_within_atomic_spheres_μB": {"Ta": 0.56}}, "structure": {"cell": {"a": 9.799}, "sites": [["K", "8c", 0.25, 0.25, 0.25], ["Ta", "4a", 0, 0, 0], ["Cl", "24e", 0.2454, 0, 0]], "relaxed_in": "r²SCAN+rVV10", "starting_structure": "a measured one from the Crystallography Open Database"}, "ground_state": {"method": "r²SCAN+rVV10", "program": "dft", "energy_above_hull_meV_per_atom": 7, "band_gap_eV": 0.2, "band_gap_with_spin_orbit_eV": 0.13, "magnetic_order": "ferromagnetic"}, "notes_on_the_results": {"notes": ["Both edges belong to the majority spin.", "The remaining notes are on the crystal's structure and ground state.", "Its volume ends 6% smaller than in the measured structure from which it began, which is beyond the usual error.", "Another structure of this formula, one built by analogy with a form of K₂NbCl₆, in space group P4/mnc, lies 6 meV per atom below the crystal.", "A distortion to a lower symmetry strains the crystal by up to 1.4% and shifts atoms by up to 0.01 Å, which is averaged out in the structure that is given."]}, "run_times": {"this_property": ["HSE06 single point with band energies, 4 runs (9 atoms, 3×3×3 k-mesh, spin-polarised): from 21 s (bands at 5 k-points) to 36 s (bands at 11 k-points) on 16 vCPUs (AMD EPYC), summing to 1.8 min."]}}